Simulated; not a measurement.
{"material": "amorphous SiO₂/largely crystalline HfO₂ with an oxide layer of 50% Ca and 50% La, at 3.6×10¹⁴ cations/cm²", "family": "thinner and thicker dipole layers between amorphous silica and largely crystalline hafnia", "design": {"dopant": "Ca", "codopant": "La", "share": 50, "cations": 4}, "added_cations_1e14_per_cm2": {"Ca": 1.81, "La": 1.81}, "method": "Learned potentials made this structure. NEP89 quenched the two films, and PET-MAD relaxed them, and then, with every mass set to 25 u, melted the middle of the stack at 5000 K, held it at 3200 K for 4.5 ps, cooled it to 1400 K in 9 ps and then to 100 K, and relaxed it. r²SCAN at 500 eV (PAW, Γ point, dipole correction) then relaxed it for up to 12 steps, towards 0.12 eV/Å. Atoms tagged 0 stayed where the potentials put them, and those tagged 2 moved as one body. The undoped stacks' and crystalline oxides' values were calculated beforehand in the DFT code, with the same PAW files. A threshold shift is the vacuum step of a blank, which is the same stack with a layer of HfO₂, less this stack's. The blank's layer has as many cations as this one. What HSE06 adds to the blank is taken from a blank with eight. No cell was tested for whether bonds still join the silica to the hafnia.", "check_against_measurements": "At this dose the method failed its check. With La, Al and Y, mean shifts from the blank were 0.165 V off, where predicting no shift gives 0.166, though the three came out in the measured order. From the stack with no layer, which wasn't the check's zero, they were 0.05 V off. The measured values were interpolated or scaled from other doses, and the other elements and quantities are unchecked at this one. No measured shift was compared for Ca. Measured with La alone, in other stacks: −55 mV for each 10¹⁴/cm² (Suarez-Segovia et al., IEEE Electron Device Letters), and −0.35 V from a cap of unknown dose (Sato et al., VLSI Symposium 2008).", "limits": "There is no silicon channel, gate metal or fixed charge, and the layer was put at the interface by hand. The potentials have no explicit long-range electrostatics. PET-MAD's energies favour large dipoles more than r²SCAN's do, so it probably exaggerates differences between layers. The slab's free faces can set its gap. The melt's height is fixed by an assumed volume for each oxide, which the added thickness mostly repeats.", "note": "This is one small glass. Its step scatters from glass to glass by 0.6 to 1.2 V, depending on the layer, so only the mean of many is a prediction. A state's shares are as the DFT code divides it among the atoms, and another division would give other shares.", "zero_of_the_shifts": "The blank only adds HfO₂ to HfO₂, which should shift nothing, yet its vacuum step lies 0.21 ± 0.05 V from that of the stack with no layer, for an unknown cause. So the zero of these shifts is unsure by about that much, and those from the blank were mostly more negative than the measured ones.", "threshold_shift_of_all_cells_V": {"mean": -0.35, "standard_error": 0.078, "cells": 127, "mean_from_the_stack_with_no_layer": -0.136}, "r2SCAN": {"vacuum_step_hafnia_less_silica_eV": -1.848, "slab_gap_eV": 4.066, "highest_filled_state_shares": {"O": 0.92, "Si": 0.03, "Hf": 0.01, "Ca": 0.01, "La": 0.03}, "lowest_empty_state_shares": {"O": 0.4, "Si": 0.0, "Hf": 0.6, "Ca": 0.0, "La": 0.0}, "threshold_shift_V": 0.445, "largest_force_left_eV_per_angstrom": 0.111, "dopants": {"Ca": {"effective_coordination_number": 4.0, "oxygen_bond_angstrom": 2.33, "share_of_its_oxygens_on_Si": 0.75, "share_of_its_oxygens_on_Hf": 0.5}, "La": {"effective_coordination_number": 5.1, "oxygen_bond_angstrom": 2.387, "share_of_its_oxygens_on_Si": 0.45, "share_of_its_oxygens_on_Hf": 0.73}}, "Si_O_Si_bridges": 43, "oxygens_on_one_Si": 10, "O_O_bonds": 0}, "structure_from_the_learned_potentials": {"cell_angstrom": [10.5, 10.5, 28.0], "elements": "O O O Si O Si Si Si Si O O O Si O O Si O O Si O Si O O Si O Si O Si O Si O O O O O Si O O Si O Si O O O O O O Si O O O O O O O Si O Si Si Si Si O Si O O O O O Si O O O O Hf O Hf Hf O O O O O O O O O Hf Hf O O O Hf O Hf O O O O Hf O Hf O O O Hf O Hf Hf O O O O Hf Hf Hf O Hf Hf O Hf O O O Hf Hf Hf O O O Hf O Hf O O O O O O O O Hf O O O O O O Ca La La O Ca O", "tags": "101001111001011111000011000010001111110101010010000100011110101101010100221221221222211121211122222122112111212212211112111122121221112121111222111111111", "positions_angstrom": [[2.837, 5.744, 10.275], [8.64, 5.703, 7.641], [2.03, 9.777, 9.312], [5.654, 4.928, 6.832], [6.681, 10.021, 8.941], [5.405, 0.422, 8.857], [0.805, 2.555, 11.02], [3.017, 7.051, 11.282], [1.745, 4.933, 9.394], [6.353, 4.644, 8.278], [8.553, 8.902, 7.523], [9.151, 10.035, 9.978], [1.719, 0.686, 8.622], [3.559, 5.064, 15.433], [0.032, 4.891, 13.845], [8.452, 9.205, 11.243], [4.349, 9.793, 8.334], [9.45, 8.447, 12.216], [2.967, 1.622, 6.053], [2.766, 3.223, 5.742], [8.082, 9.222, 9.02], [2.188, 3.916, 8.111], [5.169, 9.068, 13.929], [1.748, 0.706, 13.186], [8.873, 7.211, 5.494], [7.969, 4.474, 8.488], [9.904, 9.843, 5.482], [2.728, 4.519, 6.696], [8.255, 4.258, 12.624], [0.227, 0.651, 6.023], [0.451, 7.987, 6.864], [4.494, 1.259, 5.56], [7.214, 2.303, 11.11], [7.791, 8.094, 10.19], [8.415, 4.36, 10.017], [3.271, 8.785, 8.994], [1.284, 1.656, 9.806], [8.275, 6.623, 13.914], [8.563, 2.838, 6.1], [0.568, 10.262, 12.585], [8.208, 5.837, 6.071], [5.211, 0.884, 10.424], [2.876, 1.287, 7.647], [1.663, 2.109, 12.341], [8.455, 3.114, 7.714], [5.592, 3.574, 5.966], [9.755, 2.469, 11.501], [9.53, 8.482, 6.31], [0.432, 0.506, 7.639], [6.58, 5.996, 6.023], [1.726, 0.815, 5.361], [1.512, 7.752, 11.58], [4.114, 5.325, 6.957], [0.811, 6.047, 8.65], [7.326, 1.817, 5.685], [8.931, 5.19, 13.814], [3.052, 8.455, 15.292], [0.538, 8.6, 12.571], [3.754, 9.615, 14.384], [1.43, 6.865, 7.398], [6.347, 1.024, 11.628], [1.761, 5.754, 6.247], [8.394, 3.364, 11.298], [0.976, 4.073, 10.521], [8.563, 4.352, 5.415], [3.696, 6.675, 12.662], [5.712, 1.647, 7.799], [3.821, 8.14, 10.362], [5.797, 2.002, 6.228], [8.433, 4.374, 15.159], [2.737, 7.598, 8.028], [9.898, 2.016, 5.719], [8.131, 3.008, 20.826], [9.604, 10.007, 22.21], [2.998, 10.199, 13.073], [9.606, 3.007, 22.21], [1.767, 8.257, 21.107], [6.765, 8.286, 18.999], [0.4, 4.755, 22.578], [2.88, 6.507, 20.822], [9.579, 4.648, 18.659], [5.601, 6.509, 20.628], [8.459, 1.259, 22.639], [3.208, 4.757, 22.636], [8.129, 6.51, 20.826], [6.357, 10.494, 16.787], [5.567, 3.153, 18.511], [2.631, 8.427, 17.244], [0.4, 8.258, 22.581], [4.422, 7.926, 17.989], [5.6, 10.008, 20.629], [5.514, 9.846, 18.46], [1.51, 2.994, 16.757], [0.358, 6.281, 18.476], [0.354, 3.007, 20.622], [5.648, 1.257, 22.585], [2.882, 3.008, 20.822], [8.46, 8.26, 22.639], [4.354, 3.006, 22.212], [3.634, 10.269, 17.906], [7.017, 1.259, 21.114], [3.207, 1.258, 22.636], [6.918, 3.045, 17.106], [1.869, 6.474, 17.084], [7.019, 4.758, 21.112], [1.18, 8.279, 18.879], [5.806, 6.522, 18.43], [0.142, 10.209, 18.544], [0.351, 10.006, 20.623], [6.908, 4.788, 18.994], [0.352, 6.508, 20.624], [8.46, 4.76, 22.638], [8.049, 1.21, 17.286], [7.015, 8.259, 21.116], [1.769, 4.756, 21.107], [1.522, 1.284, 18.865], [2.938, 4.518, 17.106], [2.662, 1.166, 16.664], [9.478, 6.542, 17.071], [4.351, 10.007, 22.213], [9.098, 9.872, 17.354], [7.442, 8.956, 14.718], [3.972, 2.584, 17.423], [8.179, 4.773, 17.109], [1.768, 1.258, 21.106], [9.605, 6.508, 22.21], [6.725, 6.187, 16.717], [5.649, 4.757, 22.583], [1.538, 1.184, 14.73], [4.352, 6.506, 22.213], [5.603, 3.007, 20.628], [6.425, 0.103, 14.703], [4.448, 4.951, 18.38], [8.177, 1.128, 15.205], [3.207, 8.257, 22.634], [4.078, 0.432, 15.327], [0.399, 1.258, 22.578], [6.528, 1.222, 18.969], [1.591, 4.652, 18.939], [9.432, 1.348, 18.893], [0.222, 2.948, 18.479], [2.879, 10.008, 20.823], [8.128, 10.008, 20.826], [5.647, 8.257, 22.588], [5.832, 1.261, 13.118], [9.439, 2.782, 16.884], [0.697, 8.03, 14.057], [2.106, 6.189, 14.177], [10.042, 2.589, 14.68], [9.335, 8.282, 15.444], [7.335, 10.194, 11.88], [6.058, 7.052, 14.301], [1.322, 10.025, 16.876]]}, "structure_after_r2SCAN": {"cell_angstrom": [10.5, 10.5, 28.0], "elements": "O O O Si O Si Si Si Si O O O Si O O Si O O Si O Si O O Si O Si O Si O Si O O O O O Si O O Si O Si O O O O O O Si O O O O O O O Si O Si Si Si Si O Si O O O O O Si O O O O Hf O Hf Hf O O O O O O O O O Hf Hf O O O Hf O Hf O O O O Hf O Hf O O O Hf O Hf Hf O O O O Hf Hf Hf O Hf Hf O Hf O O O Hf Hf Hf O O O Hf O Hf O O O O O O O O Hf O O O O O O Ca La La O Ca O", "tags": "101001111001011111000011000010001111110101010010000100011110101101010100221221221222211121211122222122112111212212211112111122121221112121111222111111111", "positions_angstrom": [[2.865, 5.72, 10.245], [8.64, 5.703, 7.641], [2.039, 9.78, 9.314], [5.654, 4.928, 6.832], [6.681, 10.021, 8.941], [5.395, 0.408, 8.838], [0.798, 2.542, 11.017], [3.017, 7.015, 11.261], [1.746, 4.922, 9.389], [6.353, 4.644, 8.278], [8.553, 8.902, 7.523], [9.128, 10.004, 10.016], [1.719, 0.686, 8.622], [3.281, 4.764, 15.292], [-0.083, 4.78, 13.815], [8.402, 9.135, 11.24], [4.354, 9.768, 8.31], [9.39, 8.336, 12.191], [2.967, 1.622, 6.053], [2.766, 3.223, 5.742], [8.082, 9.222, 9.02], [2.188, 3.916, 8.111], [5.082, 9.001, 13.859], [1.664, 0.593, 13.134], [8.873, 7.211, 5.494], [7.969, 4.474, 8.488], [9.904, 9.843, 5.482], [2.728, 4.519, 6.696], [8.146, 4.121, 12.595], [0.227, 0.651, 6.023], [0.451, 7.987, 6.864], [4.494, 1.259, 5.56], [7.21, 2.188, 11.038], [7.762, 8.061, 10.146], [8.399, 4.33, 10.018], [3.272, 8.78, 8.992], [1.303, 1.661, 9.803], [8.166, 6.484, 13.856], [8.563, 2.838, 6.1], [0.51, 10.155, 12.483], [8.208, 5.837, 6.071], [5.157, 0.838, 10.407], [2.876, 1.287, 7.647], [1.604, 2.035, 12.353], [8.455, 3.114, 7.714], [5.592, 3.574, 5.966], [9.74, 2.429, 11.446], [9.53, 8.482, 6.31], [0.432, 0.506, 7.639], [6.58, 5.996, 6.023], [1.726, 0.815, 5.361], [1.481, 7.647, 11.562], [4.114, 5.325, 6.957], [0.811, 6.047, 8.65], [7.326, 1.817, 5.685], [8.811, 5.048, 13.779], [2.999, 8.316, 15.241], [0.481, 8.497, 12.53], [3.664, 9.507, 14.344], [1.43, 6.865, 7.398], [6.3, 0.96, 11.599], [1.761, 5.754, 6.247], [8.356, 3.278, 11.251], [0.994, 4.066, 10.54], [8.563, 4.352, 5.415], [3.693, 6.635, 12.645], [5.712, 1.647, 7.799], [3.804, 8.135, 10.37], [5.797, 2.002, 6.228], [8.323, 4.23, 15.116], [2.737, 7.598, 8.028], [9.898, 2.016, 5.719], [7.951, 2.807, 20.757], [9.425, 9.806, 22.141], [2.921, 10.096, 13.027], [9.427, 2.806, 22.141], [1.588, 8.056, 21.038], [6.614, 8.092, 18.938], [0.221, 4.554, 22.509], [2.701, 6.306, 20.754], [9.422, 4.48, 18.628], [5.422, 6.308, 20.56], [8.28, 1.057, 22.57], [3.028, 4.556, 22.568], [7.949, 6.309, 20.758], [6.227, 10.303, 16.701], [5.391, 2.967, 18.428], [2.501, 8.236, 17.169], [0.22, 8.057, 22.512], [4.294, 7.745, 17.899], [5.421, 9.806, 20.56], [5.373, 9.651, 18.375], [1.301, 2.792, 16.68], [0.215, 6.097, 18.404], [0.174, 2.805, 20.553], [5.469, 1.056, 22.517], [2.703, 2.806, 20.753], [8.28, 8.058, 22.57], [4.175, 2.805, 22.144], [3.484, 10.067, 17.851], [6.838, 1.057, 21.045], [3.027, 1.057, 22.567], [6.729, 2.855, 17.025], [1.735, 6.29, 17.016], [6.84, 4.557, 21.044], [1.043, 8.084, 18.824], [5.655, 6.335, 18.345], [-0.004, 10.005, 18.478], [0.172, 9.805, 20.554], [6.744, 4.591, 18.928], [0.172, 6.307, 20.555], [8.281, 4.559, 22.569], [7.906, 1.036, 17.238], [6.836, 8.057, 21.047], [1.59, 4.554, 21.038], [1.364, 1.089, 18.798], [2.752, 4.311, 17.01], [2.506, 0.973, 16.62], [9.349, 6.356, 17.004], [4.172, 9.806, 22.144], [8.942, 9.676, 17.314], [7.368, 8.829, 14.584], [3.775, 2.397, 17.391], [8.027, 4.589, 17.068], [1.589, 1.056, 21.037], [9.425, 6.307, 22.141], [6.587, 6.007, 16.652], [5.469, 4.555, 22.514], [1.4, 0.99, 14.689], [4.172, 6.305, 22.144], [5.424, 2.805, 20.559], [6.374, -0.017, 14.62], [4.302, 4.772, 18.233], [8.126, 0.969, 15.171], [3.027, 8.056, 22.566], [3.941, 0.316, 15.298], [0.22, 1.057, 22.509], [6.373, 1.027, 18.898], [1.434, 4.455, 18.87], [9.284, 1.155, 18.83], [0.053, 2.769, 18.431], [2.7, 9.806, 20.754], [7.949, 9.807, 20.757], [5.468, 8.056, 22.519], [5.783, 1.214, 13.086], [9.24, 2.654, 16.874], [0.636, 7.939, 14.021], [1.996, 6.055, 14.056], [9.987, 2.489, 14.692], [9.223, 8.133, 15.388], [7.276, 10.116, 11.888], [5.947, 6.963, 14.089], [1.165, 9.81, 16.808]]}, "run_times": ["melt and quench of 2 cells with the learned potential PET-MAD, 64 runs (153 atoms): 2,078 to 5,791 s each on 4 vCPUs (AMD EPYC, Intel Xeon).", "r²SCAN relaxation, 127 runs (153 atoms): 92 to 796 s each on 16 vCPUs (AMD EPYC, Intel Xeon).", "HSE06 single point, 4 runs (153 atoms): 467 to 1,190 s each on 16 vCPUs (AMD EPYC, Intel Xeon)."]}